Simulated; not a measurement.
{"formula": "SiC", "space_group": "P3m1", "property": "Bader charges", "method": {"name": "r²SCAN, with Bader's analysis of the density", "program": "our DFT code", "known_error": "In our tests on over 100 crystals, our DFT code's and VASP's mean charges of an element differed by 0.01 e in the median, and by about 0.3 e at most, in perchlorates, where our DFT code's match a calculation with all the electrons."}, "notes": ["A Bader charge is not an oxidation state: in a salt it's usually smaller, and in an alloy it also counts how the atoms share the space.", "Our own script averages the atoms' charges, and gives any maximum of the density on a bond between two like atoms of a non-metal or metalloid to those atoms.", "The remaining notes are on the crystal's structure and ground state.", "The gap in r²SCAN is typically 20 to 30% too narrow, by our tests."], "caution": "The crystal's structure or ground state is in some doubt; see the notes after the results.", "values": {"mean_charges_e": {"Si": 2.88, "C": -2.88}, "mean_basin_volumes_Å3": {"Si": 4.3, "C": 16.4}}, "structure": {"cell": {"a": 3.078, "c": 45.335}, "sites": [["Si", "1a", 0, 0, 0], ["Si", "1a", 0, 0, 0.1111], ["Si", "1a", 0, 0, 0.2223], ["Si", "1a", 0, 0, 0.3334], ["Si", "1a", 0, 0, 0.4445], ["Si", "1a", 0, 0, 0.5556], ["Si", "1a", 0, 0, 0.6668], ["Si", "1a", 0, 0, 0.7779], ["Si", "1b", "1/3", "2/3", 0.0556], ["Si", "1b", "1/3", "2/3", 0.2778], ["Si", "1b", "1/3", "2/3", 0.5001], ["Si", "1b", "1/3", "2/3", 0.7224], ["Si", "1b", "1/3", "2/3", 0.889], ["Si", "1c", "2/3", "1/3", 0.1667], ["Si", "1c", "2/3", "1/3", 0.389], ["Si", "1c", "2/3", "1/3", 0.6112], ["Si", "1c", "2/3", "1/3", 0.8334], ["Si", "1c", "2/3", "1/3", 0.9445], ["C", "1a", 0, 0, 0.0417], ["C", "1a", 0, 0, 0.1528], ["C", "1a", 0, 0, 0.2639], ["C", "1a", 0, 0, 0.375], ["C", "1a", 0, 0, 0.4862], ["C", "1a", 0, 0, 0.5973], ["C", "1a", 0, 0, 0.7084], ["C", "1a", 0, 0, 0.8196], ["C", "1b", "1/3", "2/3", 0.0974], ["C", "1b", "1/3", "2/3", 0.3196], ["C", "1b", "1/3", "2/3", 0.5419], ["C", "1b", "1/3", "2/3", 0.7641], ["C", "1b", "1/3", "2/3", 0.9308], ["C", "1c", "2/3", "1/3", 0.2085], ["C", "1c", "2/3", "1/3", 0.4308], ["C", "1c", "2/3", "1/3", 0.653], ["C", "1c", "2/3", "1/3", 0.8751], ["C", "1c", "2/3", "1/3", 0.9862]], "relaxed_in": "r²SCAN", "starting_structure": "a calculated one from the Materials Project"}, "ground_state": {"method": "r²SCAN", "program": "our DFT code", "energy_above_hull_meV_per_atom": 0, "magnetic_order": "none"}, "notes_on_the_results": {"notes": ["The remaining notes are on the crystal's structure and ground state.", "Another structure of this formula is level with the crystal within the error of its estimate. The estimate rests on a stored DFT result in VASP's r²SCAN, shifted by a fit to the scale of our DFT code's r²SCAN. Only the shift depends on a structure that a learned potential relaxed."]}, "run_times": {"this_property": ["Our DFT code, r²SCAN single point with Bader charges (36 atoms, 144 k-points): 18 s on 16 vCPUs (AMD EPYC)."]}}